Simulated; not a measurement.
{"formula": "Na2Bi2US6", "space_group": "C2/m", "property": "magnetic ordering temperature, exchange couplings and magnons", "method": {"name": "r²SCAN+rVV10 fit to collinear orders' energies, with a classical Monte Carlo", "program": "The DFT code and UppASD 6.0.2", "known_error": "Our tests had too few crystals with such spins to give its error."}, "notes": ["These values belong to the calculated collinear order, which may well not be the real one, and another order would have others.", "The couplings are from the energies of collinear orders, with the relaxed crystal held. 10 runs were made, in cells of up to 22 atoms. The k-meshes have 18 to 24 points.", "The Curie–Weiss temperature is much rougher than an ordering temperature, and can have the wrong sign where couplings compete.", "With the same couplings, quantum spins S would have mean-field and Curie–Weiss temperatures (S + 1)/S times as large as these classical ones.", "The remaining notes are on the crystal's structure and ground state.", "A partly filled 5f shell has several states in r²SCAN, and a calculation can end in one that is up to 0.1 eV per atom above the lowest, with another gap and another ranking of the magnetic orders.", "The ground state's moments on uranium are the spins alone, without the orbital moments that spin–orbit coupling brings. The real moments on uranium, and their order, may be quite different, or they may vanish.", "r²SCAN puts the filled 5f levels of uranium too high and the empty ones too low, so the real gap may be much wider than r²SCAN's.", "The ground state's two gaps alone don't show whether spin–orbit coupling has inverted the bands.", "With spin–orbit coupling a gap in r²SCAN+rVV10 is usually too narrow, unless the bands are inverted, so it needn't be nearer the real one than the gap without.", "r²SCAN+rVV10 can choose the wrong magnetic order, or give one to a crystal that really has none."], "caution": "Some of these results are doubtful; see the notes after them.", "values": {"neel_temperature_K": null}, "structure": {"cell": {"a": 7.041, "b": 12.04, "c": 7.002, "beta": 109.86}, "sites": [["Na", "4g", 0, 0.1714, 0], ["Bi", "4h", 0, 0.3314, 0.5], ["U", "2c", 0, 0, 0.5], ["S", "4i", 0.2347, 0, 0.2688], ["S", "8j", 0.2407, 0.1644, 0.733]], "relaxed_in": "r²SCAN+rVV10", "starting_structure": "a calculated one from the Alexandria database"}, "ground_state": {"method": "r²SCAN+rVV10", "program": "dft", "energy_above_hull_meV_per_atom": 24, "magnetic_order": "antiferromagnetic"}, "notes_on_the_results": {"notes": ["Because of the f moments of U, none of the figures below is given as a value.", "They are fitted to E = −Σ J e·e over pairs of unit vectors, so a positive J favours parallel spins. There are 5 couplings, out to 9.0 Å, which take in those of longer bonds. They have as many terms as there are energies, so nothing tests the fit. The spins are U 2.0 μB, by the orders' net moments. Spin–orbit coupling is left out, and the functional describes the f moments of U badly, so what follows may be far from the truth.", "The chief couplings in meV, each with the first atom's number of such neighbours and how their spins lie: U–U −0.23 (4 at 6.97 Å, opposed), +0.03 (2 at 7.00 Å, parallel), −0.18 (2 at 7.04 Å, parallel), +0.05 (2 at 8.07 Å, parallel), −0.01 (4 at 9.00 Å, opposed).", "All of one atom's couplings add up to: U +0.74 meV. In such a sum each counts as positive where it favours this order. In the model, parallel spins lie 0.94 meV per spin above this order, with the structure held.", "Cooled in UppASD, the model ends in a spiral or canted state, 0.02 meV per spin below this order. That gain is 6.0% of the cooled state's energy. In that state the U–U pairs at 6.97 Å that are opposed in this order have a mean cosine of −0.75, and the U–U pairs at 7.04 Å that are parallel in this order have a mean cosine of +0.12.", "In a classical Monte Carlo (UppASD) the cooled state orders at 1.6 K, against 3.1 K in mean field. That state isn't the collinear order that was calculated. The Curie–Weiss temperature is −4.4 K for these classical spins."]}, "run_times": {"this_property": ["r²SCAN+rVV10 single point, 10 runs (22 atoms, spin-polarised): from 18 s to 32 s (both of those: 24 k-points) on 16 vCPUs (Intel Xeon), summing to 3.8 min.", "UppASD, classical Heisenberg Monte Carlo temperature scan with the model's ground state (2 spins and 14 couplings per cell, supercells of some thousands of spins): 27 s on 16 vCPUs (AMD EPYC).", "Together these used 68 vCPU-minutes."]}}